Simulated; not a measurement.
{"series": "Capture at the (+1/0) level of Te_As in zinc-blende GaAs, alone and with a neighbouring defect", "what_changes": "the neighbour", "about": "These values are gathered from the members' own records, and the series may have further members that aren't given here. A pair of members is compared in the methods that have both. The methods disagree on it if two put it in opposite orders, each by more than any stated margin, and it's otherwise too close to tell if one is within that margin. Signs are counted likewise. A percentage is null where the mean size is within the margin. Agreement between methods doesn't show that they're right.", "quantities": [{"quantity": "the level above the valence band, in eV", "methods_and_checks": ["DFT, in supercells of 120 to 224 sites, with the screened hybrid HSE06, r²SCAN with 1/ε∞ of exact exchange (DD-r²SCAN), the middle-range hybrid HISS and plain r²SCAN. Each has its own band edges and its own curves, along the line between the two charges' minima. A small v is a vacancy. HSE06's levels passed their lab check, missing 55 measured ones, mostly in Si, Ge and GaN, by 0.13 eV on average (10% of the gap), while HISS's and r²SCAN's failed it. HSE06's differences within a host missed by 0.14 eV, nearly their own mean size, its only three in oxides were about 0.4 eV too shallow, and no gate oxide or silicon nitride was checked."], "members": [{"member": "Te_As–v_As", "note": "+1 is never the stable charge. Its own record has further notes.", "HSE06": 0.36, "r²SCAN": 0.19}, {"member": "O_As–Te_As", "note": "+1 is never the stable charge. Its own record has further notes. It's outside the gap in r²SCAN.", "HSE06": 0.09, "DD-r²SCAN": 0.08, "HISS": 0.23}, {"member": "Si_Ga–Te_As", "note": "+1 is never the stable charge. Its own record has further notes. In Si_Ga–Te_As(0), Si has left its site.", "HSE06": 0.87, "DD-r²SCAN": 0.94, "HISS": 1.14, "r²SCAN": 0.73}, {"member": "Ga_As–Te_As", "note": "Its own record has further notes.", "DD-r²SCAN": 0.2, "HISS": 0.42, "r²SCAN": 0.06}, {"member": "Sn_Ga–Te_As", "note": "+1 is never the stable charge. Its own record has further notes. In Sn_Ga–Te_As(0), Sn has left its site.", "HSE06": 0.96, "DD-r²SCAN": 1.01, "HISS": 1.19, "r²SCAN": 0.79}]}, {"quantity": "the mean of the two charges' relaxation energies, in eV", "methods_and_checks": ["DFT, in supercells of 120 to 224 sites, with the screened hybrid HSE06, r²SCAN with 1/ε∞ of exact exchange (DD-r²SCAN), the middle-range hybrid HISS and plain r²SCAN. Each has its own band edges and its own curves, along the line between the two charges' minima. A small v is a vacancy. These missed their lab check: 20 in HSE06, mostly in GaN, were too large by 0.17 eV on average (53% of their mean), as an offset and not a factor, though changes within a host were good to 28%."], "members": [{"member": "Te_As–v_As", "note": "+1 is never the stable charge. Its own record has further notes. HSE06's, DD-r²SCAN's and r²SCAN's rest on an extended curve."}, {"member": "O_As–Te_As", "note": "+1 is never the stable charge. Its own record has further notes. HSE06's, DD-r²SCAN's, HISS's and r²SCAN's rest on an extended curve."}, {"member": "Si_Ga–Te_As", "note": "+1 is never the stable charge. Its own record has further notes. In Si_Ga–Te_As(0), Si has left its site. DD-r²SCAN's and r²SCAN's rest on an extended curve."}, {"member": "Ga_As–Te_As", "note": "Its own record has further notes."}, {"member": "Sn_Ga–Te_As", "note": "+1 is never the stable charge. Its own record has further notes. In Sn_Ga–Te_As(0), Sn has left its site. HSE06's, DD-r²SCAN's, HISS's and r²SCAN's rest on an extended curve."}]}, {"quantity": "the classical barrier to capturing an electron, in eV, where the level is in the gap and the curves give one under 2.5", "methods_and_checks": ["DFT, in supercells of 120 to 224 sites, with the screened hybrid HSE06, r²SCAN with 1/ε∞ of exact exchange (DD-r²SCAN), the middle-range hybrid HISS and plain r²SCAN. Each has its own band edges and its own curves, along the line between the two charges' minima. A small v is a vacancy. These missed their lab check: half of 16 in HSE06 were 0.12 to 2.3 eV where the measured activation energy is under 0.09, so a high one doesn't show that the real capture is slow."], "members": [{"member": "Te_As–v_As", "note": "+1 is never the stable charge. Its own record has further notes. HSE06's is not found, as the level stops moving."}, {"member": "O_As–Te_As", "note": "+1 is never the stable charge. Its own record has further notes."}, {"member": "Si_Ga–Te_As", "note": "+1 is never the stable charge. Its own record has further notes. In Si_Ga–Te_As(0), Si has left its site.", "HSE06": 0.01, "DD-r²SCAN": 0.02, "HISS": 0.0, "r²SCAN": 0.06}, {"member": "Ga_As–Te_As", "note": "Its own record has further notes. HSE06's and DD-r²SCAN's rest on an extended curve."}, {"member": "Sn_Ga–Te_As", "note": "+1 is never the stable charge. Its own record has further notes. In Sn_Ga–Te_As(0), Sn has left its site. DD-r²SCAN's and HISS's rest on an extended curve.", "HSE06": 0.01, "DD-r²SCAN": 0.02, "HISS": 0.0, "r²SCAN": 0.07}]}, {"quantity": "the classical barrier to capturing a hole, in eV, where the level is in the gap and the curves give one under 2.5", "methods_and_checks": ["DFT, in supercells of 120 to 224 sites, with the screened hybrid HSE06, r²SCAN with 1/ε∞ of exact exchange (DD-r²SCAN), the middle-range hybrid HISS and plain r²SCAN. Each has its own band edges and its own curves, along the line between the two charges' minima. A small v is a vacancy. These missed their lab check: half of 16 in HSE06 were 0.12 to 2.3 eV where the measured activation energy is under 0.09, so a high one doesn't show that the real capture is slow."], "members": [{"member": "Te_As–v_As", "note": "+1 is never the stable charge. Its own record has further notes. HSE06's, DD-r²SCAN's and r²SCAN's rest on an extended curve.", "HSE06": 0.01, "DD-r²SCAN": 0.0, "r²SCAN": 0.05}, {"member": "O_As–Te_As", "note": "+1 is never the stable charge. Its own record has further notes. HSE06's and DD-r²SCAN's rest on an extended curve.", "DD-r²SCAN": 0.09, "HISS": 0.07}, {"member": "Si_Ga–Te_As", "note": "+1 is never the stable charge. Its own record has further notes. In Si_Ga–Te_As(0), Si has left its site.", "r²SCAN": 0.06}, {"member": "Ga_As–Te_As", "note": "Its own record has further notes. HSE06's, DD-r²SCAN's and HISS's rest on an extended curve.", "HSE06": 0.01, "DD-r²SCAN": 0.01, "HISS": 0.02, "r²SCAN": 0.0}, {"member": "Sn_Ga–Te_As", "note": "+1 is never the stable charge. Its own record has further notes. In Sn_Ga–Te_As(0), Sn has left its site."}]}]}